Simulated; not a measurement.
{"formula": "Ca3Pt4Si4", "space_group": "Immm", "property": "electric field gradients and quadrupole couplings", "method": {"name": "r²SCAN", "program": "dft", "known_error": "These runs use's own PAW data, which differ from the ground state's."}, "notes": ["The gradients are for atoms at rest. Vzz is the tensor's principal value of largest size. A coupling is the size of eQVzz/h, for the isotope's tabulated quadrupole moment Q (Stone, IAEA, INDC(NDS)-0833, 2021). A site's number counts its element's sites in the structure's order.", "Spin–orbit coupling is left out, which can move the gradients at and beside Pt. In our tests it moved some heavy elements' by next to nothing, and Bi's in Bi₂Se₃ by over half."], "caution": "Some of these results are doubtful; see the notes after them.", "structure": {"cell": {"a": 4.152, "b": 4.245, "c": 23.941}, "sites": [["Ca", "2a", 0, 0, 0], ["Ca", "4j", 0.5, 0, 0.144], ["Pt", "4i", 0, 0, 0.2467], ["Pt", "4j", 0.5, 0, 0.4018], ["Si", "4i", 0, 0, 0.4512], ["Si", "4j", 0.5, 0, 0.3033]], "relaxed_in": "r²SCAN", "starting_structure": "a calculated one from the Alexandria database"}, "values": {"sites": {"Ca1": {"Vzz_1e21_V_per_m2": 1.53, "asymmetry": 0.34, "isotope": "43Ca", "quadrupole_coupling_size_MHz": 1.51, "highest_NQR_line_MHz": 0.32}, "Ca2": {"Vzz_1e21_V_per_m2": 0.97, "asymmetry": 0.23, "isotope": "43Ca", "quadrupole_coupling_size_MHz": 0.956, "highest_NQR_line_MHz": 0.204}, "Pt1": {"Vzz_1e21_V_per_m2": 9.5, "asymmetry": 0.04, "Vzz_axis": "along c"}, "Pt2": {"Vzz_1e21_V_per_m2": 37.0, "asymmetry": 0.06, "Vzz_axis": "along b"}, "Si1": {"Vzz_1e21_V_per_m2": 2.25, "asymmetry": 0.68}, "Si2": {"Vzz_1e21_V_per_m2": -1.88, "asymmetry": 0.89}}}, "ground_state": {"method": "r²SCAN", "program": "dft", "energy_above_hull_meV_per_atom": 18, "magnetic_order": "none"}, "notes_on_the_results": {"notes": ["At Pt1, a coarser mesh of k-points changes the gradient by 7%.", "By Löwdin's projections in the DFT code, Pt1's d orbitals hold 9.01 electrons, and dxy + dx²−y² − (dxz + dyz)/2 − dz² is −0.08, with z along the axis of Vzz; Pt2's d orbitals hold 9.07 electrons, and dxy + dx²−y² − (dxz + dyz)/2 − dz² is −0.17, with z along the axis of Vzz. These counts move charge from anions to cations, so they compare only between sites with like neighbours, and to about 0.03 electron. A positive imbalance makes Vzz more positive, but uneven p orbitals, which aren't counted, often outweigh it.", "The gradient at Pt1 and Pt2 is what is left of large parts that cancel.", "At Ca1, Ca2, Si1 and Si2, a coarser mesh of k-points may change the gradient by up to a quarter, or by 0.04 × 10²¹ V/m² where it is small.", "We haven't compared a gradient at Pt1 and Pt2 with measurement, so the known error doesn't cover it.", "Where the asymmetry is near 1, Vzz's sign and axis say little."]}, "run_times": {"this_property": ["r²SCAN single point with electric field gradients (11 atoms, 880 k-points): 2.7 min on 4 vCPUs (Intel Xeon).", "r²SCAN single point with electric field gradients on a coarser k-mesh as a check (11 atoms, 480 k-points): 31 s on 4 vCPUs (Intel Xeon).", "r²SCAN single point (11 atoms, 480 k-points): 10 s on 16 vCPUs (AMD EPYC).", "Together these used 15 vCPU-minutes."]}}